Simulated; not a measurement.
{"formula": "ScMg2Ir2", "space_group": "Cmmm", "property": "orbital make-up of the electronic states", "method": {"name": "r²SCAN, with Löwdin's projections of the states", "program": "our DFT code", "known_error": "In our tests on 61 crystals, our DFT code and VASP agreed within 0.05 eV on a centre and 1 point on a share nine times in ten, but another choice of orbitals often changes a share by 10 to 60% of itself, and typically moves a centre by 0.1 eV, or by 0.3 for an early metal's d and 0.7 for a metal's p."}, "notes": ["Our DFT code projects the states on free atoms' orbitals, made orthogonal by Löwdin's method, and our own script averages over energy, so counts and shares are approximate.", "A shell's centre is the mean energy of the middle 80% of its filled states, over all its element's atoms, and its marks are the means around their 10% and 90% points. Its count includes its share of the bonds, so a formally empty shell has one too.", "Energies are from the Fermi level, and states are counted down to −12 eV, or −17 for Sc 3d. A shell may have gaps between its marks, so its centre is a mean and needn't be a level. Weight in a distant band can pull a mark far out, and the centre too.", "Densities of states are of both spins, and are converged to about 5%, except beside narrow peaks and in dips. Those at the Fermi level are averaged over about 0.1 eV, so beside a steep edge they take in its tail.", "The d shell of Sc is wide enough to take in part of the neighbours' states, so its weight in the filled states and at the Fermi level can be too high.", "These states are calculated without spin–orbit coupling, which would split Ir 5d."], "caution": "Some of these results are doubtful; see the notes after them.", "structure": {"cell": {"a": 3.154, "b": 18.209, "c": 3.124}, "sites": [["Sc", "2a", 0, 0, 0], ["Mg", "4i", 0, 0.1719, 0], ["Ir", "4j", 0, 0.4099, 0.5]], "relaxed_in": "r²SCAN", "starting_structure": "a calculated one from the Alexandria database"}, "values": {"filled_shells": {"Sc 3d": {"electrons_per_atom": 1.9, "centre_eV": -2.54, "lower_mark_eV": -4.3, "upper_mark_eV": -0.6}, "Ir 5d": {"electrons_per_atom": 8.4, "centre_eV": -2.4, "lower_mark_eV": -3.9, "upper_mark_eV": -1.0}}, "states_at_the_fermi_level_per_eV_per_atom": 0.29, "mean_states_per_eV_per_atom_in_ranges_from_the_fermi_level": {"−1.5 to 0 eV": 0.79, "−0.3 to 0 eV": 0.34, "0 to 0.3 eV": 0.25, "0 to 1.5 eV": 0.32}, "shares_at_the_fermi_level_percent": {"Ir 5d": 23, "Sc 3d": 19, "the rest": 58}, "states_at_the_fermi_level_per_eV_per_atom_of_its_element": {"Sc 3d": 0.27, "Ir 5d": 0.17}}, "ground_state": {"method": "r²SCAN", "program": "our DFT code", "energy_above_hull_meV_per_atom": 93, "magnetic_order": "none"}, "notes_on_the_results": {"notes": ["Within 1.5 eV of the Fermi level the density of states, per eV and atom and averaged over about 0.1 eV, is highest (1.38) at −1.35 eV. Within 1.5 eV of the Fermi level it is lowest (0.24) at +0.60 eV.", "The rest of the states lies in shells that aren't named, such as most elements' outer s, or in no orbital, as between the atoms. At the Fermi level it is so large that the named shells are a poor description. Most metals' empty p shells aren't projected on, so their neighbours' counts and shares take in part of that weight."]}, "run_times": {"this_property": ["Our DFT code, r²SCAN single point with density of states (5 atoms, 11×11×11 k-mesh, 21×21×21 k-mesh for the density of states): 27 s on 16 vCPUs (AMD EPYC)."]}}